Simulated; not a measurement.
{"title": "H* + H* → H₂(g), with one atom from each of two neighbouring top atoms that aren't dimerised (GeH–H and SnH–H) on H-covered Ge(001)-2×1", "sort": "recombinative desorption", "process": "epitaxy on Ge from the vapour, or its doping, pretreatment or contamination", "equation": "H* + H* → H₂(g)", "surface": "H-covered Ge(001)-2×1: rows of dimers, of which one in eight is opened into two units like those of the dihydride. Each dangling bond bears H. The site is two neighbouring top atoms that aren't dimerised (Ge and Sn), which each bear H. Each also has an outer H. In this step one atom leaves each of the two, so that they can dimerise. Both can instead leave one of them, which for H₂ on Si has a far lower barrier, so this needn't be the face's own. In the equation, * marks a group on the surface.", "series": [{"series": "recombinative desorption, as the site's atoms change (reaction: H* + H* → H₂(g); crystal: Ge; face: (001)-2×1; cover of the other sites: H; site: two neighbouring top atoms that aren't dimerised)", "what_changes": "the site's atoms", "here": "with one atom from each of two neighbouring top atoms that aren't dimerised (GeH–H and SnH–H)"}, {"series": "recombinative desorption, as the site changes (reaction: H* + H* → H₂(g); crystal: Ge; face: (001)-2×1; cover of the other sites: H; site's atoms: Ge and Sn)", "what_changes": "the site", "here": "with one atom from each of two neighbouring top atoms that aren't dimerised (GeH–H and SnH–H)"}, {"series": "recombinative desorption, as the reaction changes (crystal: Ge; face: (001)-2×1; cover of the other sites: H; site: two neighbouring top atoms that aren't dimerised; site's atoms: Ge and Sn)", "what_changes": "the reaction", "here": "H* + H* → H₂(g), with one atom from each of two neighbouring top atoms that aren't dimerised (GeH–H and SnH–H)"}], "method": {"slab": "The slab has 7 atomic layers, and was built at the bulk's r²SCAN+rVV10 lattice constants. Its lowest two layers are held, as is the underside's ending of H. The top's reconstruction and cover were chosen, and weren't tested against others. For this record DFT relaxed all but the 64 held atoms of the slab's 162 (SnGe₁₁₁H₅₀), in a periodic cell of 16.00 by 16.00 Å at 90° (2.56 nm²) that is 30 Å high.", "dft": "Plane-wave PAW DFT in our DFT code, with a cutoff of 510 eV (around which the plane waves fade out), the single k-point (0.25, 0.25), Gaussian smearing of 0.02 eV and a dipole correction. Each gas is one molecule in a box, at the same cutoff. Structures were converged on r²SCAN+rVV10's own forces, to 0.03 eV/Å unless a doubt says otherwise, by our optimiser, in which a learned potential only chooses the next point. Each energy is then a single point with a search for lower electronic states, magnetic ones included. The values in HSE06-D3(BJ), rev-vdW-DF2 and RPBE are such single points on r²SCAN+rVV10's structures, and not those methods' own minima or saddles. RPBE has no dispersion term, so can put a state that dispersion binds, as it does a large adsorbed molecule, far too high.", "search": "Paths were searched with the potential PET-MAD (PET-MAD-S 1.6, learned from r²SCAN without spin), with D3(BJ) added. From 1 choice of reacting atoms it relaxed 95 poses with the bonds half made, tried to climb from 1 of them to saddles, and drove the bonds from 10 other starts, and found 11 paths, repeats included. 2 of the lowest paths were then tried in DFT. The record gives one that runs downhill from the gas if there is one, and otherwise the lowest, preferring those without side reactions. Each saddle has a negative curvature in DFT, and was followed down on both sides. A lower path, or another reaction altogether, may exist.", "clusters": "A value “on a cluster” is the slab's in HSE06-D3(BJ), plus the named method's less HSE06-D3(BJ)'s on H16Ge8Sn, which is cut from each structure around the reacting atoms, with H on its 12 cut bonds. A gas is its own cluster. Those runs are our DFT code's, all-electron and scalar-relativistic, with the functionals in x2c-TZVPPall with added diffuse functions, and with no counterpoise correction. Whatever the cluster leaves out, such as most of a molecule's binding by dispersion, stays the hybrid's. As a test of the cut, the change from r²SCAN+rVV10 to HSE06-D3(BJ) in the barrier differs by 0.02 eV between cluster and slab, or 1% of that value.", "zero_point_terms": "They are harmonic, from the vibrations of 10 atoms at and around the reacting bonds, with all the others held. Each is for r²SCAN+rVV10's own states, and needn't suit a method whose value is between others."}, "known_errors": ["This sort of step missed our check against measurements. Against 6 measured barriers to the desorption of H₂ from Si, Ge and diamond, and of HCl and HBr from Ge, with zero-point terms added and the lowest of our mechanisms for each, r²SCAN+rVV10 was off by 0.33 eV on average (15% of their mean size), and too high in 4. On the same structures the error was 0.34 eV (15%) in HSE06-D3(BJ), 0.43 eV (19%) in rev-vdW-DF2, 0.49 eV (21%) in RPBE. Of 8 differences over 0.3 eV between those cases, r²SCAN+rVV10 had the right sign in 8, and was off by 0.63 eV (39%) on average. Most of the references rest on desorption peaks with an assumed prefactor, and are uncertain by about 15%. The largest misses, on diamond, are each for one mechanism. ", "In 94 random steps of this kind, a second search with two to four times the tries found a path more than 0.1 eV lower, or one with no barrier, in 6, where barriers averaged 1.0 eV. Six slower ones hadn't ended, and neither search can find a mechanism that wasn't among its routes.", "On our structures, mostly of non-metals, VASP's single points repeated 133 of r²SCAN+rVV10's barriers to 0.008 eV on average (1% of their mean size), and 159 reaction energies to 0.012 eV (1%). A finer k-mesh moved such values by under 0.01 eV on average (under 1%), and by 0.17 eV at most.", "Energies are electronic ones, extrapolated to no smearing, with no zero-point, thermal or entropy terms and no spin–orbit coupling. They hold for this slab and coverage, and the slab's size wasn't varied for this case."], "reacting_bonds": {"site_and_mechanism": "the two groups join and leave", "bonds_to_form": ["H161–H162"], "bonds_to_break": ["Ge11–H161", "Sn12–H162"], "pairs_that_the_search_drew_together": ["Ge11–Sn12"]}, "outcome": "One saddle was found on the path.", "values": [{"quantity": "barrier", "definition": "The energy of the saddle less that of the surface before the step.", "eV": {"r²SCAN+rVV10": 1.67, "HSE06-D3(BJ)": 1.67, "rev-vdW-DF2": 1.34, "RPBE": 1.35, "ωB97M-V on a cluster": 1.77}, "agreement": "The slab's 3 methods with dispersion span 0.33 eV, or 20% of r²SCAN+rVV10's value.", "zero_point_term_to_add_eV": {"r²SCAN+rVV10": -0.06}}, {"quantity": "reverse barrier", "definition": "The energy of the saddle less that of the path's end.", "eV": {"r²SCAN+rVV10": 1.97, "HSE06-D3(BJ)": 1.96, "rev-vdW-DF2": 1.71, "RPBE": 1.83, "ωB97M-V on a cluster": 2.0}, "agreement": "The slab's 3 methods with dispersion span 0.26 eV, or 13% of r²SCAN+rVV10's value.", "zero_point_term_to_add_eV": {"r²SCAN+rVV10": 0.0}}, {"quantity": "reaction energy", "definition": "The energy of the products apart less that of the surface before the step. It's negative where the step releases energy. The surface after was relaxed from this path's end, and may not be in its lowest form.", "eV": {"r²SCAN+rVV10": -0.27, "HSE06-D3(BJ)": -0.23, "rev-vdW-DF2": -0.34, "RPBE": -0.52, "ωB97M-V on a cluster": -0.18}, "agreement": "The slab's 3 methods with dispersion agree on the sign, and span 0.11 eV, or 41% of r²SCAN+rVV10's value. RPBE, without dispersion, has the same sign as r²SCAN+rVV10.", "zero_point_term_to_add_eV": {"r²SCAN+rVV10": -0.11}}, {"quantity": "reaction energy before anything leaves", "definition": "The energy of the path's end less that of the surface before the step.", "eV": {"r²SCAN+rVV10": -0.3, "HSE06-D3(BJ)": -0.29, "rev-vdW-DF2": -0.37, "RPBE": -0.49, "ωB97M-V on a cluster": -0.24}, "agreement": "The slab's 3 methods with dispersion agree on the sign, and span 0.08 eV, or 27% of r²SCAN+rVV10's value. RPBE, without dispersion, has the same sign as r²SCAN+rVV10.", "zero_point_term_to_add_eV": {"r²SCAN+rVV10": -0.06}}, {"quantity": "desorption energy of what leaves", "definition": "The energy of the products apart less that of the path's end. It includes the surface's relaxation afterwards, and no barrier to it was searched for.", "eV": {"r²SCAN+rVV10": 0.04, "HSE06-D3(BJ)": 0.06, "rev-vdW-DF2": 0.04, "RPBE": -0.04, "ωB97M-V on a cluster": 0.06}, "agreement": "The slab's 3 methods with dispersion agree on the sign, and span 0.02 eV. RPBE, without dispersion, has the opposite sign to r²SCAN+rVV10.", "zero_point_term_to_add_eV": {"r²SCAN+rVV10": -0.05}}], "rate_constants": {"about": "log₁₀ of rates in s⁻¹ over one saddle at one site, by harmonic transition-state theory. Each takes its method's energies, and r²SCAN+rVV10's quantum vibrations of the atoms that the zero-point terms cover, with those under 50 cm⁻¹ raised to that. The spread is that of the methods with dispersion. It isn't the whole error, since tunnelling, other paths, anharmonic motion and the other atoms' entropy are left out. None is given where a barrier is too low for the theory, or from a molecule that the method binds by under 3kT. They haven't been checked against measurements, and aren't rates of growth or etching.", "tables": [{"of": "From the surface before the step over the saddle.", "rates": [{"celsius": 300, "log10_per_second": {"r²SCAN+rVV10": -0.6, "HSE06-D3(BJ)": -0.7, "rev-vdW-DF2": 2.2, "RPBE": 2.2, "ωB97M-V on a cluster": -1.5}, "spread_in_decades": 3.7}, {"celsius": 400, "log10_per_second": {"r²SCAN+rVV10": 1.6, "HSE06-D3(BJ)": 1.5, "rev-vdW-DF2": 4.0, "RPBE": 4.0, "ωB97M-V on a cluster": 0.8}, "spread_in_decades": 3.2}, {"celsius": 500, "log10_per_second": {"r²SCAN+rVV10": 3.2, "HSE06-D3(BJ)": 3.2, "rev-vdW-DF2": 5.3, "RPBE": 5.3, "ωB97M-V on a cluster": 2.5}, "spread_in_decades": 2.8}]}]}, "states": {"about": "All of these are r²SCAN+rVV10's, unless a key names another method. An atom's number is its place in the cell, and a bonded neighbour is any atom within about 1.3 times the sum of the covalent radii, which at a saddle can be a mere contact. Energies count from the surface before the step, with any arriving gas far away. An imaginary wavenumber is from DFT's curvature along a direction that the optimiser's model gave, so its size is a lower limit. Stiff vibrations are the harmonic ones above 1300 cm⁻¹, of the atoms around the reacting bonds alone. Bader's charges are left out where their basins were doubtful, and on a slab with covalent bonds between like atoms, where their signs can mislead. Löwdin's are on another scale, and are too positive by the electrons that their orbitals miss, as their mean shows. A slab's gap and edges are those of the whole thin slab at its k-points, surface states and underside included, so they aren't the material's own. Those points omit Γ, so they can overstate even the slab's gap, and serve only to compare states. Where a molecule has no bound empty level, its LUMO is a state of its box. The dipole is the whole cell's, and is positive where its positive end is on top.", "in_order": [{"state": "the surface before the step", "is": "a minimum", "energy_eV": 0.0, "lengths_Å": {"H161–H162": 2.31, "Ge11–H161": 1.53, "Sn12–H162": 1.71, "Ge11–Sn12": 4.31}, "stiff_vibrations_per_cm": [1864, 1886, 2063, 2102], "bonded_neighbours_Å": {"Ge11": "H161 1.53, H145 1.54, Ge23 2.44, Ge27 2.44", "Sn12": "H162 1.71, H146 1.72, Ge28 2.61, Ge24 2.61", "H161": "Ge11 1.53", "H162": "Sn12 1.71"}, "loewdin_charges_e": {"Ge11": 0.17, "Sn12": 0.4, "H161": -0.03, "H162": -0.09, "mean of all atoms": 0.03}, "gap_eV": {"r²SCAN+rVV10": 1.82, "HSE06-D3(BJ)": 2.21}, "band_edges_from_the_vacuum_eV": {"r²SCAN+rVV10": {"highest_filled": -5.13, "lowest_empty": -3.31}, "HSE06-D3(BJ)": {"highest_filled": -5.3, "lowest_empty": -3.09}}, "dipole_e_Å": 0.19}, {"state": "the path's start", "is": "a minimum", "energy_eV": 0.0, "lengths_Å": {"H161–H162": 2.25, "Ge11–H161": 1.53, "Sn12–H162": 1.71, "Ge11–Sn12": 4.3}}, {"state": "the saddle", "is": "a saddle", "energy_eV": 1.67, "lengths_Å": {"H161–H162": 0.78, "Ge11–H161": 2.53, "Sn12–H162": 2.29, "Ge11–Sn12": 3.97}, "angles_deg": {"Ge11–H161–H162": 176, "Sn12–H162–H161": 91}, "imaginary_wavenumber_per_cm": 378, "stiff_vibrations_per_cm": [1807, 1896, 3620], "bonded_neighbours_Å": {"Ge11": "H145 1.57, Ge23 2.48, Ge27 2.48", "Sn12": "H146 1.73, Ge28 2.59, Ge24 2.59", "H161": "H162 0.78", "H162": "H161 0.78"}, "loewdin_charges_e": {"Ge11": -0.22, "Sn12": 0.58, "H161": 0.09, "H162": 0.03, "mean of all atoms": 0.03}, "gap_eV": {"r²SCAN+rVV10": 1.17, "HSE06-D3(BJ)": 1.53}, "dipole_e_Å": 0.25}, {"state": "the path's end", "is": "a minimum", "energy_eV": -0.3, "lengths_Å": {"H161–H162": 0.74, "Ge11–H161": 3.55, "Sn12–H162": 3.75, "Ge11–Sn12": 2.67}, "stiff_vibrations_per_cm": [1854, 2052, 4404], "bonded_neighbours_Å": {"Ge11": "H145 1.54, Ge23 2.45, Ge27 2.45, Sn12 2.67", "Sn12": "H146 1.72, Ge24 2.61, Ge28 2.61, Ge11 2.67", "H161": "H162 0.74", "H162": "H161 0.74"}, "loewdin_charges_e": {"Ge11": 0.03, "Sn12": 0.34, "H161": 0.03, "H162": 0.04, "mean of all atoms": 0.03}, "gap_eV": {"r²SCAN+rVV10": 1.78, "HSE06-D3(BJ)": 2.17}, "dipole_e_Å": 0.21}, {"state": "the surface after the step", "is": "a minimum", "lengths_Å": {"Ge11–Sn12": 2.67}, "stiff_vibrations_per_cm": [1851, 2051], "bonded_neighbours_Å": {"Ge11": "H145 1.54, Ge23 2.44, Ge27 2.45, Sn12 2.67", "Sn12": "H146 1.72, Ge28 2.61, Ge24 2.61, Ge11 2.67"}, "loewdin_charges_e": {"Ge11": 0.03, "Sn12": 0.34, "mean of all atoms": 0.03}, "gap_eV": {"r²SCAN+rVV10": 1.78, "HSE06-D3(BJ)": 2.17}, "band_edges_from_the_vacuum_eV": {"r²SCAN+rVV10": {"highest_filled": -5.12, "lowest_empty": -3.34}, "HSE06-D3(BJ)": {"highest_filled": -5.29, "lowest_empty": -3.12}}, "dipole_e_Å": 0.19}, {"state": "the leaving gas", "is": "a molecule of H₂", "lengths_Å": {"H161–H162": 0.74}, "stiff_vibrations_per_cm": [4431], "bonded_neighbours_Å": {"H161": "H162 0.74", "H162": "H161 0.74"}, "loewdin_charges_e": {"H161": 0.04, "H162": 0.04, "mean of all atoms": 0.04}, "homo_lumo_gap_eV": {"r²SCAN+rVV10": 10.91, "HSE06-D3(BJ)": 11.49}}]}, "structures": {"about": "Positions in Å of the reacting groups and the atoms that hold them, with the vacuum along +z. The slab is periodic in its plane, so two bonded atoms may be printed a cell apart. The minima and saddles are r²SCAN+rVV10's.", "the path's start": "Ge11 7.87 8.00 15.45; Sn12 12.16 8.00 15.65; Ge23 8.07 5.99 14.08; Ge24 11.94 5.93 14.08; Ge27 8.07 10.01 14.08; Ge28 11.94 10.07 14.09; H145 6.45 8.00 16.04; H146 13.75 8.00 16.32; H161 8.84 8.00 16.62; H162 11.07 8.00 16.98", "the saddle": "Ge11 8.36 8.00 15.78; Sn12 12.31 8.00 15.35; Ge23 8.08 6.13 14.18; Ge24 11.91 5.82 14.01; Ge27 8.08 9.87 14.18; Ge28 11.91 10.18 14.01; H145 6.85 8.00 16.24; H146 13.62 8.00 16.50; H161 10.56 8.01 17.04; H162 11.26 8.01 17.39", "the path's end": "Ge11 8.61 8.00 15.39; Sn12 11.28 8.00 15.54; Ge23 8.10 6.00 14.08; Ge24 11.91 5.93 14.07; Ge27 8.10 10.00 14.08; Ge28 11.91 10.07 14.08; H145 7.92 7.99 16.77; H146 11.90 7.98 17.14; H161 9.46 10.03 18.18; H162 10.15 10.05 18.47"}, "run_times": ["relaxations with the learned potential PET-MAD and D3(BJ) (162 atoms): 26 s on 8 vCPUs (Intel Xeon).", "search for the step's paths with the learned potential PET-MAD and D3(BJ) (162 atoms): 1,261 s on 16 vCPUs (AMD EPYC).", "r²SCAN+rVV10 relaxation in our DFT code, with the learned potential PET-MAD choosing the steps, 2 runs (160 to 162 atoms): 141 to 318 s each on 16 vCPUs (AMD EPYC, AMD EPYC 9755).", "r²SCAN+rVV10 single point in our DFT code, with a search for lower electronic states, 3 runs (160 to 162 atoms): 309 to 5,740 s each on 16 vCPUs (AMD EPYC, AMD EPYC 9755, Intel Xeon).", "r²SCAN+rVV10 search for saddles and their ends in our DFT code, with the learned potential PET-MAD choosing the steps (162 atoms): 3,833 s on 32 vCPUs (AMD EPYC).", "r²SCAN+rVV10 single point in our DFT code, with a search for lower electronic states, 3 runs (162 atoms): 626 to 1,141 s each on 32 vCPUs (Intel Xeon).", "r²SCAN+rVV10 relaxation of a molecule in our DFT code, with the learned potential PET-MAD choosing the steps (2 atoms): 31 s on 8 vCPUs (Intel Xeon).", "r²SCAN+rVV10 single point of a molecule in our DFT code, with a search for lower electronic states (2 atoms): 45 s on 8 vCPUs (Intel Xeon).", "rev-vdW-DF2 single point of a molecule in our DFT code, with a search for lower electronic states (2 atoms): 17 s on 8 vCPUs (Intel Xeon).", "RPBE single point of a molecule in our DFT code, with a search for lower electronic states (2 atoms): 21 s on 8 vCPUs (Intel Xeon).", "HSE06-D3(BJ) single point of a molecule in our DFT code, with a search for lower electronic states (2 atoms): 24 s on 8 vCPUs (Intel Xeon).", "rev-vdW-DF2 single point in our DFT code, with a search for lower electronic states (162 atoms): 414 s on 16 vCPUs (AMD EPYC).", "RPBE single point in our DFT code, with a search for lower electronic states (162 atoms): 470 s on 16 vCPUs (Intel Xeon).", "HSE06-D3(BJ) single point in our DFT code, with a search for lower electronic states (162 atoms): 1,211 s on 32 vCPUs (Intel Xeon).", "rev-vdW-DF2 single points on 3 structures in our DFT code, with a search for lower electronic states (162 atoms): 1,490 s on 16 vCPUs (AMD EPYC 9755).", "RPBE single points on 3 structures in our DFT code, with a search for lower electronic states (162 atoms): 751 s on 16 vCPUs (AMD EPYC).", "HSE06-D3(BJ) single points on 3 structures in our DFT code, with a search for lower electronic states (162 atoms): 5,007 s on 32 vCPUs (Intel Xeon).", "r²SCAN+rVV10 force constants by finite differences in our DFT code, 4 runs (160 to 162 atoms): 2,557 to 7,500 s each on 16 vCPUs (Intel Xeon).", "r²SCAN+rVV10 force constants by finite differences in our DFT code (2 atoms): 47 s on 8 vCPUs (Intel Xeon).", "single points of a molecule or a capped cluster in HSE06-D3(BJ), ωB97M-V, r²SCAN+rVV10, in a triple-zeta basis, in our DFT code, 5 runs (2 to 25 atoms): 8 to 107 s each on 8 vCPUs (AMD EPYC 9755)."]}